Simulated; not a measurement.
{"series": "infrared bands: dissociative adsorption, as the site changes (reaction: Ge₂H₆(g) → GeH₃* + GeH₃*; crystal: Si; face: (001)-2×1; cover of the other sites: H; site's atoms: Ge and Ge)", "what_changes": "the site", "about": "These values are gathered from the members' own records, and the series may have further members that aren't given here. A pair of members is compared in the methods that have both. The methods disagree on it if two put it in opposite orders, each by more than any stated margin, and it's otherwise too close to tell if one is within that margin. Signs are counted likewise. A percentage is null where the mean size is within the margin. Agreement between methods doesn't show that they're right.", "quantities": [{"quantity": "the harmonic wavenumber of the mean M–H stretch of MH₃, after the step, in cm⁻¹", "methods_and_checks": ["Plane-wave PAW DFT on slabs in VASP 6.6.1, with each method's force constants at its own minimum, for the atoms around the named group alone. In the quantity's name, M stands for an added group's central atom, A for one of the face's own atoms other than C, N, O or a chalcogen, and Hal for a halogen. A mean is over r²SCAN+rVV10's modes of that motion, by our code's assignment, whatever their phase or intensity, so neither it nor a highest mode need be where a member's band peaks. The other methods' modes are matched to those. Anharmonicity, which these values lack, lowers a stretch of H by about 4%, or more if it's hydrogen-bonded. Against 31 measured bands of groups on semiconductors, r²SCAN+rVV10's wavenumbers (with anharmonicity for stretches of H, and otherwise harmonic) are a median 0.6% off, or 12 cm⁻¹, with 12 too high. 30 are within 6%, and the worst is 7% off. Of 23 differences of 20 cm⁻¹ or more between like bands, 23 have the right sign, and their median error is 30%. That passed our marks, which were a median of 2.5%, nine in ten within 6%, four signs in five, and differences to 50%."], "members": [{"member": "at neighbouring atoms of two dimers in one row (bare Ge and bare Ge)", "note": "Here it's the mean Ge–H stretch of GeH₃ on Ge.", "r²SCAN+rVV10": 2136.0, "rev-vdW-DF2": 2055.0, "PBEsol": 2074.0}, {"member": "at the two atoms of one dimer (bare Ge and bare Ge)", "note": "Here it's the mean Ge–H stretch of GeH₃ on Ge.", "r²SCAN+rVV10": 2137.0, "rev-vdW-DF2": 2058.0, "PBEsol": 2077.0}], "agreement": {"margin": 10.0, "all methods": {"on_each_member's_sign": {"agree": 2, "disagree": 0}, "on_each_pair's_order": {"agree": 0, "disagree": 0, "too_close_to_tell": 1}}, "rev-vdW-DF2 against r²SCAN+rVV10": {"on_each_member's_sign": {"agree": 2, "disagree": 0}, "on_each_pair's_order": {"agree": 0, "disagree": 0, "too_close_to_tell": 1}, "mean_difference": -80.0, "mean_absolute_difference_as_percent_of_the_mean_size": 3.7, "mean_absolute_difference_in_changes_between_members_as_percent_of_their_mean_size": null}, "PBEsol against r²SCAN+rVV10": {"on_each_member's_sign": {"agree": 2, "disagree": 0}, "on_each_pair's_order": {"agree": 0, "disagree": 0, "too_close_to_tell": 1}, "mean_difference": -61.0, "mean_absolute_difference_as_percent_of_the_mean_size": 2.9, "mean_absolute_difference_in_changes_between_members_as_percent_of_their_mean_size": null}}}, {"quantity": "the harmonic wavenumber of the mean umbrella of MH₃, after the step, in cm⁻¹", "methods_and_checks": ["Plane-wave PAW DFT on slabs in VASP 6.6.1, with each method's force constants at its own minimum, for the atoms around the named group alone. In the quantity's name, M stands for an added group's central atom, A for one of the face's own atoms other than C, N, O or a chalcogen, and Hal for a halogen. A mean is over r²SCAN+rVV10's modes of that motion, by our code's assignment, whatever their phase or intensity, so neither it nor a highest mode need be where a member's band peaks. The other methods' modes are matched to those. Anharmonicity, which these values lack, lowers a stretch of H by about 4%, or more if it's hydrogen-bonded. Against 31 measured bands of groups on semiconductors, r²SCAN+rVV10's wavenumbers (with anharmonicity for stretches of H, and otherwise harmonic) are a median 0.6% off, or 12 cm⁻¹, with 12 too high. 30 are within 6%, and the worst is 7% off. Of 23 differences of 20 cm⁻¹ or more between like bands, 23 have the right sign, and their median error is 30%. That passed our marks, which were a median of 2.5%, nine in ten within 6%, four signs in five, and differences to 50%."], "members": [{"member": "at neighbouring atoms of two dimers in one row (bare Ge and bare Ge)", "note": "Here it's the mean umbrella of GeH₃ on Ge.", "r²SCAN+rVV10": 768.0, "rev-vdW-DF2": 742.0, "PBEsol": 731.0}, {"member": "at the two atoms of one dimer (bare Ge and bare Ge)", "note": "Here it's the mean umbrella of GeH₃ on Ge.", "r²SCAN+rVV10": 764.0, "rev-vdW-DF2": 739.0, "PBEsol": 728.0}], "agreement": {"margin": 10.0, "all methods": {"on_each_member's_sign": {"agree": 2, "disagree": 0}, "on_each_pair's_order": {"agree": 0, "disagree": 0, "too_close_to_tell": 1}}, "rev-vdW-DF2 against r²SCAN+rVV10": {"on_each_member's_sign": {"agree": 2, "disagree": 0}, "on_each_pair's_order": {"agree": 0, "disagree": 0, "too_close_to_tell": 1}, "mean_difference": -25.5, "mean_absolute_difference_as_percent_of_the_mean_size": 3.3, "mean_absolute_difference_in_changes_between_members_as_percent_of_their_mean_size": null}, "PBEsol against r²SCAN+rVV10": {"on_each_member's_sign": {"agree": 2, "disagree": 0}, "on_each_pair's_order": {"agree": 0, "disagree": 0, "too_close_to_tell": 1}, "mean_difference": -36.5, "mean_absolute_difference_as_percent_of_the_mean_size": 4.8, "mean_absolute_difference_in_changes_between_members_as_percent_of_their_mean_size": null}}}]}